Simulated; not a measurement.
{"formula": "Ba6In2O", "space_group": "Fm-3m", "property": "magnetic moments under pressure", "method": {"name": "r²SCAN, from cells of slightly less and more volume with the shape and atoms relaxed, at 0 K", "program": "dft", "known_error": "In our tests of r²SCAN on three strongly magnetic metals, the net moment's fall with pressure was within 12% of the measured one in two of them, but three times too small in YFe₂, and in 29 crystals whose d ln m/d ln V was 1 or more, another meta-GGA found no magnetic order in half, and typically differed by a factor of two in the rest."}, "notes": ["The remaining notes are on the crystal's structure and ground state.", "r²SCAN can give a metal moments that are too large, or that the real one lacks, and can choose the wrong order."], "caution": "The crystal's structure or ground state is in some doubt; see the notes after the results.", "structure": {"cell": {"a": 11.235}, "sites": [["Ba", "24e", 0.24, 0, 0], ["In", "8c", 0.25, 0.25, 0.25], ["O", "4a", 0, 0, 0]], "relaxed_in": "r²SCAN", "starting_structure": "a calculated one from the Alexandria database"}, "values": {"log_moment_slope_with_log_volume": 0.86, "hydrostatic_bulk_modulus_GPa": 21.3}, "ground_state": {"method": "r²SCAN", "program": "dft", "energy_above_hull_meV_per_atom": 57, "magnetic_order": "ferromagnetic", "kind_of_order_is_decided_in_this_method": false}, "notes_on_the_results": {"notes": ["With 2% less and more volume (steps of 0.02 in ln V), and the shape and atoms relaxed, in the same magnetic order, the pressure changes by +0.44 and −0.41 GPa, which is a bulk modulus of 21.3 GPa.", "The integral of the spin density's size, which is 0.15 μB per atom, changes by −2.10% when squeezed and by +1.32% when stretched, so d ln m/d ln V is 0.86. The net moment changes by +0.048 and −0.032 μB per formula unit.", "The remaining notes are on the crystal's structure and ground state.", "Another structure of this formula, one from Alexandria in space group P2_1/c, lies 32 meV per atom below the crystal.", "The magnetic order is undecided, since no order with opposed spins was tried."]}, "run_times": {"this_property": ["r²SCAN relaxation in a fixed cell, 3 runs (9 atoms, 7×7×7 k-mesh, spin-polarised): from 18 s (2 steps) to 22 s (3 steps) on 16 vCPUs (AMD EPYC), summing to 62 s."]}}